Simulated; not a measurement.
{"formula": "La6CoZnIn2", "space_group": "R-3", "property": "magnetic ordering temperature, exchange couplings and magnons", "method": {"name": "r²SCAN linear response, with a classical Monte Carlo", "program": "The DFT code and UppASD 6.0.2"}, "notes": ["The spins are turned slightly, with all the electrons free to relax, and the energy is mapped on E = −Σ J e·e over pairs of unit vectors, so a positive J favours parallel spins.", "The model leaves out anisotropy, which can hold a collinear order against a small gain.", "The Curie–Weiss temperature is much rougher than an ordering temperature, and can have the wrong sign where couplings compete.", "A coupling's neighbours are the number of such pairs that an atom of its first site has, on average.", "The remaining notes are on the crystal's structure and ground state.", "r²SCAN puts the magnetic metals Cr, Fe and Co too low in energy beside many of their compounds, so one that has been made can seem unstable, most of all where that element is among its competing phases.", "r²SCAN can give a metal moments that are too large, or that the real one lacks, and can choose the wrong order."], "caution": "Some of these results are doubtful; see the notes after them.", "values": {"neel_temperature_K": null, "mean_field_temperature_K": null, "curie_weiss_temperature_K": -81, "model_keeps_the_order": false, "magnon_bandwidth_meV": null, "mean_spins_with_what_they_induce_μB": {"Co": 1.43}, "chief_couplings": [{"pair": "Co–Co", "distance_Å": 6.64, "neighbours": 6, "spins": "opposed", "J_meV": -3.46}, {"pair": "Co–Co", "distance_Å": 9.12, "neighbours": 6, "spins": "parallel", "J_meV": 1.08}, {"pair": "Co–Co", "distance_Å": 9.65, "neighbours": 6, "spins": "parallel", "J_meV": -1.24}, {"pair": "Co–Co", "distance_Å": 11.28, "neighbours": 6, "spins": "opposed", "J_meV": -0.29}, {"pair": "Co–Co", "distance_Å": 12.14, "neighbours": 2, "spins": "opposed", "J_meV": 1.47}, {"pair": "Co–Co", "distance_Å": 15.18, "neighbours": 6, "spins": "opposed", "J_meV": 0.34}, {"pair": "Co–Co", "distance_Å": 15.18, "neighbours": 6, "spins": "opposed", "J_meV": 0.22}, {"pair": "Co–Co", "distance_Å": 16.11, "neighbours": 6, "spins": "parallel", "J_meV": -0.4}, {"pair": "Co–Co", "distance_Å": 16.11, "neighbours": 6, "spins": "parallel", "J_meV": -0.02}]}, "structure": {"cell": {"a": 9.119, "c": 12.135}, "sites": [["La", "18f", 0.0015, 0.3638, 0.7367], ["Co", "3a", 0, 0, 0], ["Zn", "3b", 0, 0, 0.5], ["In", "6c", 0, 0, 0.2244]], "relaxed_in": "r²SCAN", "starting_structure": "a calculated one from the Alexandria database"}, "ground_state": {"method": "r²SCAN", "program": "dft", "energy_above_hull_meV_per_atom": 88, "magnetic_order": "antiferromagnetic"}, "notes_on_the_results": {"notes": ["In this calculation it is a metal. The moment on La (0.11 μB) counts as induced, and not as a spin. Induced moments are by Hirshfeld's partitioning.", "All of one atom's couplings add up to: Co +16.3 meV. In such a sum each counts as positive where it favours this order. The model fades them out between 12 and 24 Å, and each sum is of the faded ones, though the chief couplings are given whole. In the model, parallel spins lie 19 meV per spin above this order, with the structure held.", "Cooled in UppASD, the model ends in a spiral or canted state, 6.8 meV per spin below this order. That gain is 45.3% of the cooled state's energy. In that state the Co–Co pairs at 6.64 Å that are opposed in this order have a mean cosine of −0.56, and the Co–Co pairs at 9.65 Å that are parallel in this order have a mean cosine of −0.38.", "In a classical Monte Carlo (UppASD) the cooled state orders at 91 K, against 115 K in mean field. Since that state isn't the collinear order that was calculated, neither of its temperatures is given as a value. Couplings from small turns may not hold so far from the calculated order, so they suggest only that turning some spins would lower it.", "The response is on a k-mesh of 196 points, with a smearing of 0.1 eV.", "A metal's distant couplings converge slowly. In our test on 142 metals of up to 16 atoms, by the force theorem, a k-mesh 1.5 times as fine, with the couplings faded out by 36 Å, changed the mean-field temperature by a median 1%. It changed those stiffnesses and magnon speeds that we would give as values by a median 3%, and one in ten by over 14%, and it reversed the order's stability against small turns in 9 of the metals."]}, "run_times": {"this_property": ["r²SCAN single point (20 atoms, 3×3×3 k-mesh, spin-polarised, light settings): 20 s on 4 vCPUs (Intel Xeon).", "r²SCAN single point with exchange couplings (20 atoms, 196 k-points, spin-polarised): 11 min on 60 vCPUs (Intel Xeon).", "UppASD, classical Heisenberg Monte Carlo temperature scan with the model's ground state (2 spins and 188 couplings per cell, supercells of some thousands of spins): 4.7 min on 2 vCPUs (AMD EPYC).", "Together these used 12 vCPU-hours."]}}